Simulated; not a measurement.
{"series": "A free film of monoclinic (P2₁/c) HfO2 with (-111) faces, 5 layers of cations thick, at its crystal's own lattice, with n × (HF taken up) on each face of the cell", "what_changes": "the number n", "about": "These values are gathered from the members' own records, and the series may have further members that aren't given here. A pair of members is compared in the methods that have both. The methods disagree on it if two put it in opposite orders, each by more than any stated margin, and it's otherwise too close to tell if one is within that margin. Signs are counted likewise. A percentage is null where the mean size is within the margin. Agreement between methods doesn't show that they're right.", "quantities": [{"quantity": "the mean surface energy of its two faces, against free HF at 0 K, in J/m²", "methods_and_checks": ["Single points, in VASP unless another code is named, on r²SCAN+rVV10 structures that the learned potential PET-MAD searched, at 0 K with static nuclei. One-shot HSE06 is HSE06's energy and levels on r²SCAN+rVV10's orbitals, without self-consistency. It hasn't been checked against measurements. A search with twice the effort, from another seed, found a lower form, by over 0.02 J/m², in 3 of 34 films with an ending or moved ions that keep their phase. The largest gain was 0.09 J/m², or 8% of their mean surface energy. The records give the forms so found, but a film with no such start may have missed as much."], "members": [{"member": "n = 1", "r²SCAN+rVV10": 0.682, "r²SCAN": 0.496, "PBEsol": 0.475, "LDA": 0.57, "one-shot HSE06": 0.454}, {"member": "n = 4", "r²SCAN+rVV10": -1.059, "r²SCAN": -1.119, "PBEsol": -1.004, "LDA": -1.328, "one-shot HSE06": -0.922}], "agreement": {"margin": 0.02, "all methods": {"on_each_member's_sign": {"agree": 2, "disagree": 0}, "on_each_pair's_order": {"agree": 1, "disagree": 0}}, "r²SCAN against r²SCAN+rVV10": {"on_each_member's_sign": {"agree": 2, "disagree": 0}, "on_each_pair's_order": {"agree": 1, "disagree": 0}, "mean_difference": -0.123, "mean_absolute_difference_as_percent_of_the_mean_size": 14.1, "mean_absolute_difference_in_changes_between_members_as_percent_of_their_mean_size": 7.2}, "PBEsol against r²SCAN+rVV10": {"on_each_member's_sign": {"agree": 2, "disagree": 0}, "on_each_pair's_order": {"agree": 1, "disagree": 0}, "mean_difference": -0.076, "mean_absolute_difference_as_percent_of_the_mean_size": 15.0, "mean_absolute_difference_in_changes_between_members_as_percent_of_their_mean_size": 15.0}, "LDA against r²SCAN+rVV10": {"on_each_member's_sign": {"agree": 2, "disagree": 0}, "on_each_pair's_order": {"agree": 1, "disagree": 0}, "mean_difference": -0.191, "mean_absolute_difference_as_percent_of_the_mean_size": 21.9, "mean_absolute_difference_in_changes_between_members_as_percent_of_their_mean_size": 9.0}, "one-shot HSE06 against r²SCAN+rVV10": {"on_each_member's_sign": {"agree": 2, "disagree": 0}, "on_each_pair's_order": {"agree": 1, "disagree": 0}, "mean_difference": -0.0455, "mean_absolute_difference_as_percent_of_the_mean_size": 21.0, "mean_absolute_difference_in_changes_between_members_as_percent_of_their_mean_size": 21.0}}}, {"quantity": "the film's energy over the compound's usual crystal, against free HF at 0 K, in meV per cation", "methods_and_checks": ["Single points, in VASP unless another code is named, on r²SCAN+rVV10 structures that the learned potential PET-MAD searched, at 0 K with static nuclei. One-shot HSE06 is HSE06's energy and levels on r²SCAN+rVV10's orbitals, without self-consistency. It hasn't been checked against measurements. A search with twice the effort, from another seed, found a lower form, by over 0.02 J/m², in 3 of 34 films with an ending or moved ions that keep their phase. The largest gain was 0.09 J/m², or 8% of their mean surface energy. The records give the forms so found, but a film with no such start may have missed as much."], "members": [{"member": "n = 1", "r²SCAN+rVV10": 185.3, "r²SCAN": 134.8, "PBEsol": 129.2, "LDA": 154.9, "one-shot HSE06": 123.3}, {"member": "n = 4", "r²SCAN+rVV10": -287.9, "r²SCAN": -304.2, "PBEsol": -273.1, "LDA": -361.1, "one-shot HSE06": -250.7}], "agreement": {"margin": 3.0, "all methods": {"on_each_member's_sign": {"agree": 2, "disagree": 0}, "on_each_pair's_order": {"agree": 1, "disagree": 0}}, "r²SCAN against r²SCAN+rVV10": {"on_each_member's_sign": {"agree": 2, "disagree": 0}, "on_each_pair's_order": {"agree": 1, "disagree": 0}, "mean_difference": -33.4, "mean_absolute_difference_as_percent_of_the_mean_size": 14.1, "mean_absolute_difference_in_changes_between_members_as_percent_of_their_mean_size": 7.2}, "PBEsol against r²SCAN+rVV10": {"on_each_member's_sign": {"agree": 2, "disagree": 0}, "on_each_pair's_order": {"agree": 1, "disagree": 0}, "mean_difference": -20.7, "mean_absolute_difference_as_percent_of_the_mean_size": 15.0, "mean_absolute_difference_in_changes_between_members_as_percent_of_their_mean_size": 15.0}, "LDA against r²SCAN+rVV10": {"on_each_member's_sign": {"agree": 2, "disagree": 0}, "on_each_pair's_order": {"agree": 1, "disagree": 0}, "mean_difference": -51.8, "mean_absolute_difference_as_percent_of_the_mean_size": 21.9, "mean_absolute_difference_in_changes_between_members_as_percent_of_their_mean_size": 9.0}, "one-shot HSE06 against r²SCAN+rVV10": {"on_each_member's_sign": {"agree": 2, "disagree": 0}, "on_each_pair's_order": {"agree": 1, "disagree": 0}, "mean_difference": -12.4, "mean_absolute_difference_as_percent_of_the_mean_size": 21.0, "mean_absolute_difference_in_changes_between_members_as_percent_of_their_mean_size": 21.0}}}, {"quantity": "the film's gap, in eV", "methods_and_checks": ["Single points, in VASP unless another code is named, on r²SCAN+rVV10 structures that the learned potential PET-MAD searched, at 0 K with static nuclei. One-shot HSE06 is HSE06's energy and levels on r²SCAN+rVV10's orbitals, without self-consistency. The crystals' ionisation energies in HSE06, one-shot or self-consistent, against 9 from photoemission on oxides and GaN: 7% off on average (our mark is 10%), and 3 are too large in size; the changes between them are 71% off (mark 50%), and 24 of 27 go the right way. This missed our marks. A search with twice the effort, from another seed, found a lower form, by over 0.02 J/m², in 3 of 34 films with an ending or moved ions that keep their phase. The largest gain was 0.09 J/m², or 8% of their mean surface energy. The records give the forms so found, but a film with no such start may have missed as much. With hydrogen on the faces, the levels depend on which of several nearly tied arrangements is lowest. In 33 of our first 94 watered films with several forms, those within 0.1 eV of each other differed by over 0.5 eV in the vacuum's step, and by up to 1.9 eV, or 30% of an ionisation energy. One-shot gaps are wider than self-consistent ones by 10% in TiO2, 32% in CeO2, and within 5% of them in our other compounds that had both."], "members": [{"member": "n = 1", "r²SCAN+rVV10": 4.71, "one-shot HSE06": 5.91}, {"member": "n = 4", "r²SCAN+rVV10": 4.7, "one-shot HSE06": 5.91}], "agreement": {"margin": 0.05, "one-shot HSE06 against r²SCAN+rVV10": {"on_each_member's_sign": {"agree": 2, "disagree": 0}, "on_each_pair's_order": {"agree": 0, "disagree": 0, "too_close_to_tell": 1}, "mean_difference": 1.21, "mean_absolute_difference_as_percent_of_the_mean_size": 25.6, "mean_absolute_difference_in_changes_between_members_as_percent_of_their_mean_size": null}}}, {"quantity": "the crystal's ionisation energy through the film's faces, as their mean, in eV", "methods_and_checks": ["Single points, in VASP unless another code is named, on r²SCAN+rVV10 structures that the learned potential PET-MAD searched, at 0 K with static nuclei. One-shot HSE06 is HSE06's energy and levels on r²SCAN+rVV10's orbitals, without self-consistency. The crystals' ionisation energies in HSE06, one-shot or self-consistent, against 9 from photoemission on oxides and GaN: 7% off on average (our mark is 10%), and 3 are too large in size; the changes between them are 71% off (mark 50%), and 24 of 27 go the right way. This missed our marks. A search with twice the effort, from another seed, found a lower form, by over 0.02 J/m², in 3 of 34 films with an ending or moved ions that keep their phase. The largest gain was 0.09 J/m², or 8% of their mean surface energy. The records give the forms so found, but a film with no such start may have missed as much. With hydrogen on the faces, the levels depend on which of several nearly tied arrangements is lowest. In 33 of our first 94 watered films with several forms, those within 0.1 eV of each other differed by over 0.5 eV in the vacuum's step, and by up to 1.9 eV, or 30% of an ionisation energy. One-shot gaps are wider than self-consistent ones by 10% in TiO2, 32% in CeO2, and within 5% of them in our other compounds that had both."], "members": [{"member": "n = 1", "r²SCAN+rVV10": 6.88, "one-shot HSE06": 7.62}, {"member": "n = 4", "r²SCAN+rVV10": 6.66, "one-shot HSE06": 7.39}], "agreement": {"margin": 0.05, "one-shot HSE06 against r²SCAN+rVV10": {"on_each_member's_sign": {"agree": 2, "disagree": 0}, "on_each_pair's_order": {"agree": 1, "disagree": 0}, "mean_difference": 0.735, "mean_absolute_difference_as_percent_of_the_mean_size": 10.9, "mean_absolute_difference_in_changes_between_members_as_percent_of_their_mean_size": 4.5}}}, {"quantity": "the energy of the change from the bare film, against free HF at 0 K, in eV for each (HF taken up)", "methods_and_checks": ["Single points, in VASP unless another code is named, on r²SCAN+rVV10 structures that the learned potential PET-MAD searched, at 0 K with static nuclei. One-shot HSE06 is HSE06's energy and levels on r²SCAN+rVV10's orbitals, without self-consistency. It hasn't been checked against measurements. A search with twice the effort, from another seed, found a lower form, by over 0.02 J/m², in 3 of 34 films with an ending or moved ions that keep their phase. The largest gain was 0.09 J/m², or 8% of their mean surface energy. The records give the forms so found, but a film with no such start may have missed as much."], "members": [{"member": "n = 1", "r²SCAN+rVV10": -2.238, "r²SCAN": -2.085, "PBEsol": -1.912, "LDA": -2.248, "one-shot HSE06": -1.84}, {"member": "n = 4", "r²SCAN+rVV10": -1.742, "r²SCAN": -1.619, "PBEsol": -1.484, "LDA": -1.852, "one-shot HSE06": -1.395}], "agreement": {"margin": 0.03, "all methods": {"on_each_member's_sign": {"agree": 2, "disagree": 0}, "on_each_pair's_order": {"agree": 1, "disagree": 0}}, "r²SCAN against r²SCAN+rVV10": {"on_each_member's_sign": {"agree": 2, "disagree": 0}, "on_each_pair's_order": {"agree": 1, "disagree": 0}, "mean_difference": 0.138, "mean_absolute_difference_as_percent_of_the_mean_size": 6.9, "mean_absolute_difference_in_changes_between_members_as_percent_of_their_mean_size": 6.0}, "PBEsol against r²SCAN+rVV10": {"on_each_member's_sign": {"agree": 2, "disagree": 0}, "on_each_pair's_order": {"agree": 1, "disagree": 0}, "mean_difference": 0.292, "mean_absolute_difference_as_percent_of_the_mean_size": 14.7, "mean_absolute_difference_in_changes_between_members_as_percent_of_their_mean_size": 13.7}, "LDA against r²SCAN+rVV10": {"on_each_member's_sign": {"agree": 2, "disagree": 0}, "on_each_pair's_order": {"agree": 1, "disagree": 0}, "mean_difference": -0.06, "mean_absolute_difference_as_percent_of_the_mean_size": 3.0, "mean_absolute_difference_in_changes_between_members_as_percent_of_their_mean_size": 20.2}, "one-shot HSE06 against r²SCAN+rVV10": {"on_each_member's_sign": {"agree": 2, "disagree": 0}, "on_each_pair's_order": {"agree": 1, "disagree": 0}, "mean_difference": 0.372, "mean_absolute_difference_as_percent_of_the_mean_size": 18.7, "mean_absolute_difference_in_changes_between_members_as_percent_of_their_mean_size": 10.3}}}, {"quantity": "the mean surface stress, in N/m", "methods_and_checks": ["Single points, in VASP unless another code is named, on r²SCAN+rVV10 structures that the learned potential PET-MAD searched, at 0 K with static nuclei. One-shot HSE06 is HSE06's energy and levels on r²SCAN+rVV10's orbitals, without self-consistency. It hasn't been checked against measurements. A search with twice the effort, from another seed, found a lower form, by over 0.02 J/m², in 3 of 34 films with an ending or moved ions that keep their phase. The largest gain was 0.09 J/m², or 8% of their mean surface energy. The records give the forms so found, but a film with no such start may have missed as much."], "members": [{"member": "n = 1", "r²SCAN+rVV10": 3.17}, {"member": "n = 4", "r²SCAN+rVV10": -0.5}]}]}